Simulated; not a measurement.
{"formula": "BaClF", "space_group": "P4/nmm", "property": "sound speeds, the Debye temperature, and rough estimates of the thermal conductivity", "method": {"name": "Christoffel's equation for sound, starting from the crystal as relaxed in RPBE", "program": "dft", "run_in": "RPBE", "by_quantity": ["Debye temperature, longitudinal speed of sound, transverse speed of sound: RPBE, from the elastic constants"], "in_general": "The elastic constants, from strained cells in the ground state's own method, give the speeds and the Debye temperature. Cahill's model gives the conductivity of a glass, and Slack's formula a rough one for the crystal, with no scattering calculated and the anharmonicity guessed from Poisson's ratio. In our test on 51 measured crystals, with r²SCAN's elastic constants, Slack's was typically off by a factor of 2.6, either way. The ground state's own program gives the stresses. Our own scripts fit the elastic constants to them, and apply the published formulas."}, "values": {"longitudinal_sound_speed_of_a_polycrystal_in_km/s": 3.56, "shear_sound_speed_of_a_polycrystal_in_km/s": 1.88, "Debye_mean_of_the_sound_speeds_in_km/s": 2.1, "highest_sound_speed_in_any_direction_in_km/s": 3.68, "lowest_sound_speed_in_any_direction_in_km/s": 1.67, "acoustic_impedance_of_a_polycrystal_in_MRayl": 14.8, "Debye_temperature_from_the_elastic_constants_in_K": 212, "least_lattice_thermal_conductivity_at_300_K_by_Cahill's_model_in_W/(m_K)": 0.45, "lattice_thermal_conductivity_at_300_K_by_Slack's_formula_in_W/(m_K)": 1.7}, "structure": {"origin_choice": 2, "cell": {"a": 4.521, "c": 7.495}, "sites": [["Ba", "2c", 0.25, 0.25, 0.2027], ["Cl", "2c", 0.25, 0.25, 0.6464], ["F", "2a", 0.75, 0.25, 0]], "relaxed_in": "RPBE", "starting_structure": "a measured one from the Crystallography Open Database"}, "notes_on_the_results": {"notes": ["Sound, from the elastic constants by the DFT code's RPBE: in a polycrystal 3.56 km/s lengthwise and 1.88 in shear, from a bulk modulus of 33.1 GPa, a shear modulus of 14.7 GPa and a density of 4.16 g/cm³. Its acoustic impedance is 14.8 MRayl.", "The three waves' speeds in km/s are 3.68, 1.95 and 1.89 along a; 3.30, 1.89 and 1.89 along c. Over all directions they range from 1.67 to 3.68.", "Debye temperature: 212 K, from a mean speed of 2.10 km/s, which is over the single crystal's directions and weights the slowest waves most.", "Cahill's model gives 0.45 W/(m K) at 300 K for the conductivity that its lattice would have as a glass, which is roughly the least that it could have.", "Slack's formula gives 1.7 W/(m K) at 300 K, for 6 atoms in the primitive cell and a Grüneisen parameter of 1.82, which is only guessed from Poisson's ratio, 0.31. No scattering of phonons was calculated."]}, "run_times": {"this_calculation": ["RPBE relaxation in a fixed cell for the elastic constants, 5 runs (6 atoms, 128 k-points): from 2 s (1 step) to 18 s (5 steps) on 4 vCPUs, summing to 50 s."]}}